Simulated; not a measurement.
{"subject": "A step of wet etching: the Si–Si bond of Si(OH)₂F–SiH₃, attacked in water by F⁻, with 3 further water molecules", "context": "The cluster is a free molecule that stands for one site of silicon, with no lattice to hold it. The etchant is met in ammonium fluoride and buffered HF. Clusters and etchants are crossed systematically, so this needn't be a workable etch, and one step's rate isn't a film's etch rate.", "cluster_smiles": "O[Si:1](O)(F)[SiH3:2]", "etchant_smiles": "[F-:3]", "numbered_atoms": "1 is the centre, 2 leaves it, and 3 or an atom like it attacks. Protons on N, O, S and halogens are free to move, so the names are of the starting forms.", "total_charge": -1, "method": {"search": "A learned potential (OrbMol-v2), with a correction for the solvent that we fitted to DFT, searched at random for the complexes, intermediates and saddles, with protons passing directly or by way of the other molecules. It kept only paths on which the named etchant breaks the named bond, though a water may bind the centre too, and which leave the cluster's other bonds whole. So an attack by another of the molecules, on another bond or on a capping group may be faster. Most of that search ran on a quicker network that we taught to copy the potential, which then refined the lowest. All structures are closed shells, so no path by way of radicals, or of the solid's own electrons and holes, was searched.", "structures_and_vibrations": "B3LYP-D4 in PySCF, in a C-PCM continuum of water with SMD's radii (but at least 2 Å for metals), then converged the lowest candidates, followed each saddle downhill to both its ends by relaxations in short steps, and gave the vibrations, by differences of its forces. Its basis is def2-SVP on H to F, and def2-TZVP on heavier atoms without the main groups' f functions, with diffuse functions on N, chalcogens and halogens. Every structure, vibration and energy here is from DFT or beyond. ", "energies": "Final energies are single points by PySCF, in the def2-TZVPD basis with density fitting, in SMD's continuum of water at 25 °C, with SMD18's radii for Br and I and at least 2 Å for each metal. Elements past Kr have def2's scalar-relativistic core potentials, and there is no other relativity, no spin–orbit coupling and no counterpoise correction. The second continuum is C-PCM, with 1.2 times the van der Waals radii (1.32 Å for H, and at least 2.4 Å for metals) and no surface tensions. The values in a vacuum are on the same structures. There most ions with two or more negative charges don't bind their last electrons, which only the basis holds in. CCSD(T) is a composite estimate of its basis limit in a vacuum, with ωB97M-V's solvation energy added: Hartree–Fock in quadruple zeta, MP2's correlation extrapolated from triple and quadruple zeta (both by PySCF), and Psi4's DLPNO-CCSD(T) less its local MP2 in triple zeta, with its normal cut-offs, but for a tight one on pairs and looser ones on triples. The bases are jun-cc-pV(n+d)Z for H, B to F and Al to Cl, cc-pwCVnZ for the d block, and aug-cc-pwCVnZ less its highest diffuse shell for the heavier p block, with core potentials from Cu on. The d block's outer cores and the heavier p block's d shells are correlated, and other cores are frozen. On 14 small reactions of ours, the local approximation was 0.014 eV (0.6% of their mean size) from canonical CCSD(T) on average, and at most 0.04 eV (3%), and bound every complex a little too weakly.", "charges_and_bond_orders": "Charges, Wiberg's bond orders (both in intrinsic atomic orbitals) and frontier levels are ωB97M-V's in SMD. Atoms are numbered by their lines in that point's own structure, and angles are in degrees.", "free_energies": "A free energy adds to each method's energy the zero-point and thermal terms of a rigid rotor and harmonic oscillator, with Grimme's free-rotor entropy for soft modes, at 1 mol/L. Each state is the lowest arrangement that was found for it, with no symmetry number or entropy of conformers, so values are for one bond. Changes of conformer and of hydrogen bonds, the moves of protons away from an intermediate's centre or within the reactants' and products' complexes, and a metal's uptake of water are all taken to be fast.", "barriers_and_rates": "The barrier is the largest rise in free energy along the path, from the separate reactants, their complex, or any intermediate that is reached before that rise's top. B3LYP-D4, with estimated thermal terms, judges which minima off the path are so reached. But where such a minimum seemed deep enough to raise the barrier, and its way in lay within about 30 kJ/mol of that top, ωB97M-V at 25 °C settles it for all methods. Every method's barrier is along the path that is lowest by ωB97M-V, which needn't be its own lowest. Rates are Eyring's, with no tunnelling or recrossing. The continuum is that of pure water at 25 °C at every temperature, which is a rough stand-in for a hot or concentrated bath, and its own entropy is counted in the energy. Bringing molecules together costs a gas's entropy here, so a barrier from the separate reactants probably grows too fast with temperature, by roughly 15 kJ/mol in 100 K, and these rates give no reliable activation energy."}, "known_errors": "These calculations missed their check against measurements, in every method. On 31 measured rates of molecules in water, ωB97M-V's barriers are 13 kJ/mol (17%) off on average, which is over a hundredfold in rate. It orders 49 of 53 clearly different pairs of molecules' rates rightly, but its differences are about as far off as the measured ones are large. Against 19 etch rates of Si, Ge and their compounds, each taken as one site's barrier, it's 27 kJ/mol (30%) off, and orders only 16 of 21 clear pairs rightly, so it doesn't predict selectivities. Its 22 activation energies are 30 kJ/mol (51%) too low on average. No molecule tested an oxidation, fluoride's attack on Si, or any bond of Si or Ge but Si–O, and nothing tested HfO₂, ZrO₂, a low-k film or any III–V compound but AlN. For Si–Si and Si–H bonds, ωB97M-V's barriers are 4 kJ/mol (5%) off on average against five etch rates of silicon, in baths with no oxidant. In our own tests, three new searches in place of the one, with an earlier and less thorough way of following them up, moved 102 barriers by 4 kJ/mol (6%) on average, 13 of them by over 10, and by at most 26. Converging and vibrating the structures again in a triple-zeta basis on every atom moved 21 smaller cases' barriers by 1.2 kJ/mol (1.4%) on average, and by at most 4. The forces leave out the grid's response. Adding it, on a finer grid, moved 34 structures' free energies by 0.3 kJ/mol on average (0.4% of a typical barrier), and by at most 3.", "separate_reactants": {"about": "The zero of every level is the cluster alone at 1 mol/L, and the etchant together with its waters at 1 mol/L, each in the continuum.", "cluster": {"centre": "Si2", "centre's_charge": 1.6, "centre's_neighbours": [{"atoms": "Si2–Si5", "group": "SiH₃, which leaves", "length_ang": 2.335, "bond_order": 0.92, "charge": 0.32}, {"atoms": "Si2–O1", "group": "OH", "length_ang": 1.631, "bond_order": 0.79, "charge": -0.91, "hydrogen_bonds_accepted": 0, "angle_from_the_leaving_atom": 110}, {"atoms": "Si2–O3", "group": "OH", "length_ang": 1.639, "bond_order": 0.76, "charge": -0.91, "hydrogen_bonds_accepted": 0, "angle_from_the_leaving_atom": 116}, {"atoms": "Si2–F4", "group": "F", "length_ang": 1.628, "bond_order": 0.6, "charge": -0.59, "hydrogen_bonds_accepted": 0, "angle_from_the_leaving_atom": 108}], "highest_filled_eV": -10.541, "lowest_empty_eV": 0.741}, "etchant_with_its_waters": {"molecules": "F⁻ + 3 H₂O", "highest_filled_eV": -11.043, "imaginary_modes_counted_as_real_per_cm": ["44i"]}}, "mechanism": "associative: the centre takes a new group, and the bond breaks afterwards", "lowest_path_found": [{"point": "the reactants' complex", "molecules": "Si₂H₅O₂F + F⁻ + 3 H₂O", "free_energy_at_25_C_kJ_per_mol": {"ωB97M-V": 14.8, "PBE0-D3(BJ)": 9.3, "r²SCAN-D4": 4.1, "LC-ωPBE-D3(BJ)": 18.3, "CCSD(T)": 18.4, "ωB97M-V in C-PCM": 6.8}, "energy_without_thermal_terms_by_ωB97M-V_kJ_per_mol": -59.5, "centre": "Si2", "centre's_charge": 1.56, "centre's_neighbours": [{"atoms": "Si2–Si5", "group": "SiH₃, which leaves", "length_ang": 2.336, "bond_order": 0.93, "charge": 0.33}, {"atoms": "Si2–O1", "group": "OH", "length_ang": 1.623, "bond_order": 0.82, "charge": -0.95, "hydrogen_bonds_accepted": 0, "angle_from_the_leaving_atom": 111}, {"atoms": "Si2–O3", "group": "OH", "length_ang": 1.63, "bond_order": 0.81, "charge": -0.94, "hydrogen_bonds_accepted": 0, "angle_from_the_leaving_atom": 110}, {"atoms": "Si2–F4", "group": "F", "length_ang": 1.64, "bond_order": 0.58, "charge": -0.6, "hydrogen_bonds_accepted": 0, "angle_from_the_leaving_atom": 107}]}, {"point": "saddle 1", "what": "Between the two ends of its descents, Si2–F6 forms.", "unstable_mode_per_cm": "106i", "that_mode_mostly_changes": ["Si2–F6"], "free_energy_at_25_C_kJ_per_mol": {"ωB97M-V": 19.9, "PBE0-D3(BJ)": 24.1, "r²SCAN-D4": 14.3, "LC-ωPBE-D3(BJ)": 29.0, "CCSD(T)": 26.6, "ωB97M-V in C-PCM": 14.5}, "energy_without_thermal_terms_by_ωB97M-V_kJ_per_mol": -53.1, "centre": "Si2", "centre's_charge": 1.58, "centre's_neighbours": [{"atoms": "Si2–Si5", "group": "SiH₃, which leaves", "length_ang": 2.329, "bond_order": 0.9, "charge": 0.3}, {"atoms": "Si2–O1", "group": "OH", "length_ang": 1.64, "bond_order": 0.77, "charge": -0.93, "hydrogen_bonds_accepted": 0, "angle_from_the_leaving_atom": 118}, {"atoms": "Si2–O3", "group": "OH", "length_ang": 1.648, "bond_order": 0.75, "charge": -0.93, "hydrogen_bonds_accepted": 0, "angle_from_the_leaving_atom": 118}, {"atoms": "Si2–F4", "group": "F", "length_ang": 1.658, "bond_order": 0.55, "charge": -0.63, "hydrogen_bonds_accepted": 0, "angle_from_the_leaving_atom": 103}, {"atoms": "Si2–F6", "group": "F", "length_ang": 2.364, "bond_order": 0.15, "charge": -0.67, "hydrogen_bonds_accepted": 2, "angle_from_the_leaving_atom": 73}]}, {"point": "intermediate 1", "what": "an adduct", "molecules": "Si₂H₅O₂F₂⁻ + 3 H₂O", "free_energy_at_25_C_kJ_per_mol": {"ωB97M-V": -1.5, "PBE0-D3(BJ)": 4.0, "r²SCAN-D4": -3.5, "LC-ωPBE-D3(BJ)": 8.6, "CCSD(T)": 1.5, "ωB97M-V in C-PCM": -7.4}, "energy_without_thermal_terms_by_ωB97M-V_kJ_per_mol": -77.9, "centre": "Si2", "centre's_charge": 1.6, "centre's_neighbours": [{"atoms": "Si2–Si5", "group": "SiH₃, which leaves", "length_ang": 2.35, "bond_order": 0.87, "charge": 0.27}, {"atoms": "Si2–O1", "group": "OH", "length_ang": 1.688, "bond_order": 0.68, "charge": -0.88, "hydrogen_bonds_accepted": 1, "angle_from_the_leaving_atom": 121}, {"atoms": "Si2–O3", "group": "OH", "length_ang": 1.692, "bond_order": 0.68, "charge": -0.88, "hydrogen_bonds_accepted": 1, "angle_from_the_leaving_atom": 121}, {"atoms": "Si2–F4", "group": "F", "length_ang": 1.746, "bond_order": 0.46, "charge": -0.67, "hydrogen_bonds_accepted": 0, "angle_from_the_leaving_atom": 93}, {"atoms": "Si2–F6", "group": "F", "length_ang": 1.745, "bond_order": 0.44, "charge": -0.63, "hydrogen_bonds_accepted": 1, "angle_from_the_leaving_atom": 88}], "imaginary_modes_counted_as_real_per_cm": ["8i"]}, {"point": "saddle 2", "what": "Between the two ends of its descents, Si2–Si5 breaks.", "unstable_mode_per_cm": "169i", "that_mode_mostly_changes": ["Si2–Si5"], "free_energy_at_25_C_kJ_per_mol": {"ωB97M-V": 49.0, "PBE0-D3(BJ)": 54.3, "r²SCAN-D4": 47.6, "LC-ωPBE-D3(BJ)": 76.4, "CCSD(T)": 55.1, "ωB97M-V in C-PCM": 38.1}, "energy_without_thermal_terms_by_ωB97M-V_kJ_per_mol": -16.8, "centre": "Si2", "centre's_charge": 1.97, "centre's_neighbours": [{"atoms": "Si2–Si5", "group": "SiH₃, which leaves", "length_ang": 3.218, "bond_order": 0.21, "charge": -0.26}, {"atoms": "Si2–O1", "group": "OH", "length_ang": 1.617, "bond_order": 0.78, "charge": -0.9, "hydrogen_bonds_accepted": 1, "angle_from_the_leaving_atom": 85}, {"atoms": "Si2–O3", "group": "OH", "length_ang": 1.633, "bond_order": 0.77, "charge": -0.92, "hydrogen_bonds_accepted": 0, "angle_from_the_leaving_atom": 79}, {"atoms": "Si2–F4", "group": "F", "length_ang": 1.612, "bond_order": 0.61, "charge": -0.58, "hydrogen_bonds_accepted": 0, "angle_from_the_leaving_atom": 78}, {"atoms": "Si2–F6", "group": "F", "length_ang": 1.627, "bond_order": 0.59, "charge": -0.61, "hydrogen_bonds_accepted": 0, "angle_from_the_leaving_atom": 176}]}, {"point": "intermediate 2", "what": "an intermediate with the bond broken and a new group on the centre", "molecules": "SiH₂O₂F₂ + SiH₃⁻ + 3 H₂O", "free_energy_at_25_C_kJ_per_mol": {"ωB97M-V": 26.6, "PBE0-D3(BJ)": 24.7, "r²SCAN-D4": 16.2, "LC-ωPBE-D3(BJ)": 49.1, "CCSD(T)": 31.3, "ωB97M-V in C-PCM": 18.8}, "energy_without_thermal_terms_by_ωB97M-V_kJ_per_mol": -37.6, "centre": "Si2", "centre's_charge": 2.04, "centre's_neighbours": [{"atoms": "Si2–Si5", "group": "SiH₃, which leaves", "length_ang": 4.267, "bond_order": 0, "charge": -0.24}, {"atoms": "Si2–O1", "group": "OH", "length_ang": 1.605, "bond_order": 0.82, "charge": -0.94, "hydrogen_bonds_accepted": 0, "angle_from_the_leaving_atom": 42}, {"atoms": "Si2–O3", "group": "OH", "length_ang": 1.601, "bond_order": 0.83, "charge": -0.95, "hydrogen_bonds_accepted": 0, "angle_from_the_leaving_atom": 78}, {"atoms": "Si2–F4", "group": "F", "length_ang": 1.603, "bond_order": 0.63, "charge": -0.59, "hydrogen_bonds_accepted": 0, "angle_from_the_leaving_atom": 136}, {"atoms": "Si2–F6", "group": "F", "length_ang": 1.61, "bond_order": 0.62, "charge": -0.59, "hydrogen_bonds_accepted": 0, "angle_from_the_leaving_atom": 116}]}, {"point": "saddle 3", "what": "Between the two ends of its descents, H11 moves from O3 to Si5.", "unstable_mode_per_cm": "714i", "that_mode_mostly_changes": ["Si5–H11", "O3–H11"], "free_energy_at_25_C_kJ_per_mol": {"ωB97M-V": 26.3, "PBE0-D3(BJ)": 24.9, "r²SCAN-D4": 12.9, "LC-ωPBE-D3(BJ)": 49.2, "CCSD(T)": 32.9, "ωB97M-V in C-PCM": 20.0}, "energy_without_thermal_terms_by_ωB97M-V_kJ_per_mol": -32.3, "note": "By ωB97M-V, with the thermal terms, it lies under a neighbouring minimum, and so is no barrier from that side.", "centre": "Si2", "centre's_charge": 2.02, "centre's_neighbours": [{"atoms": "Si2–Si5", "group": "SiH₃, which leaves", "length_ang": 4.052, "bond_order": 0, "charge": -0.1}, {"atoms": "Si2–O1", "group": "OH", "length_ang": 1.618, "bond_order": 0.77, "charge": -0.93, "hydrogen_bonds_accepted": 1, "angle_from_the_leaving_atom": 86}, {"atoms": "Si2–O3", "group": "OH", "length_ang": 1.589, "bond_order": 0.9, "charge": -1.0, "hydrogen_bonds_accepted": 0, "angle_from_the_leaving_atom": 43}, {"atoms": "Si2–F4", "group": "F", "length_ang": 1.611, "bond_order": 0.61, "charge": -0.59, "hydrogen_bonds_accepted": 0, "angle_from_the_leaving_atom": 96}, {"atoms": "Si2–F6", "group": "F", "length_ang": 1.612, "bond_order": 0.62, "charge": -0.59, "hydrogen_bonds_accepted": 0, "angle_from_the_leaving_atom": 152}], "other_changing_bonds": [{"atoms": "O3–H11", "length_ang": 1.15, "bond_order": 0.47}, {"atoms": "Si5–H11", "length_ang": 1.937, "bond_order": 0.44}]}, {"point": "the products' complex", "molecules": "SiH₃O₃F₂⁻ + SiH₄ + 2 H₂O", "free_energy_at_25_C_kJ_per_mol": {"ωB97M-V": -114.7, "PBE0-D3(BJ)": -88.6, "r²SCAN-D4": -109.4, "LC-ωPBE-D3(BJ)": -95.6, "CCSD(T)": -111.4, "ωB97M-V in C-PCM": -118.2}, "energy_without_thermal_terms_by_ωB97M-V_kJ_per_mol": -186.6, "centre": "Si2", "centre's_charge": 1.95, "centre's_neighbours": [{"atoms": "Si2–Si5", "group": "SiH₄, which leaves", "length_ang": 4.28, "bond_order": 0, "charge": 0.58}, {"atoms": "Si2–O1", "group": "OH", "length_ang": 1.675, "bond_order": 0.71, "charge": -0.93, "hydrogen_bonds_accepted": 0}, {"atoms": "Si2–O3", "group": "OH", "length_ang": 1.686, "bond_order": 0.67, "charge": -0.89, "hydrogen_bonds_accepted": 1}, {"atoms": "Si2–F4", "group": "F", "length_ang": 1.743, "bond_order": 0.47, "charge": -0.66, "hydrogen_bonds_accepted": 0}, {"atoms": "Si2–F6", "group": "F", "length_ang": 1.694, "bond_order": 0.49, "charge": -0.66, "hydrogen_bonds_accepted": 0}, {"atoms": "Si2–O7", "group": "OH", "length_ang": 1.688, "bond_order": 0.66, "charge": -0.89, "hydrogen_bonds_accepted": 1}]}], "barrier": {"at_25_C_kJ_per_mol": {"ωB97M-V": 50.4, "PBE0-D3(BJ)": 54.3, "r²SCAN-D4": 51.1, "LC-ωPBE-D3(BJ)": 76.4, "CCSD(T)": 55.1, "ωB97M-V in C-PCM": 45.5}, "range_over_the_methods_kJ_per_mol": 30.9, "that_range_as_percent_of_ωB97M-V's_barrier": 61, "by_ωB97M-V_it_runs": "from intermediate 1 to saddle 2", "its_parts_by_ωB97M-V_kJ_per_mol": {"energy_in_a_vacuum": 56.2, "the_continuum": 4.9, "zero_point_energy": -9.2, "thermal_enthalpy": 0.4, "minus_T_times_entropy": -1.9}, "the_same_rise_by_the_structures'_B3LYP-D4_kJ_per_mol": 63.0}, "rates": [{"celsius": 25, "barrier_by_ωB97M-V_kJ_per_mol": 50.4, "log10_of_the_rate_per_second_with_1_mol_per_L_of_etchant": {"ωB97M-V": 4.0, "PBE0-D3(BJ)": 3.3, "r²SCAN-D4": 3.8, "LC-ωPBE-D3(BJ)": -0.6, "CCSD(T)": 3.1, "ωB97M-V in C-PCM": 4.8}, "log10_of_the_dilute_rate_constant_from_the_separate_reactants_by_ωB97M-V_L_per_mol_s": 4.2}, {"celsius": 80, "barrier_by_ωB97M-V_kJ_per_mol": 59.7, "log10_of_the_rate_per_second_with_1_mol_per_L_of_etchant": {"ωB97M-V": 4.0, "PBE0-D3(BJ)": 3.2, "r²SCAN-D4": 4.2, "LC-ωPBE-D3(BJ)": 0.0, "CCSD(T)": 3.1, "ωB97M-V in C-PCM": 5.6}}], "another_path": {"mechanism": "associative: the centre takes a new group, and the bond breaks afterwards", "points": ["the reactants' complex", "saddle 1", "intermediate 1", {"point": "saddle 4", "what": "Between the two ends of its descents, Si2–Si5 breaks and H10 moves from O1 to Si5.", "unstable_mode_per_cm": "178i", "that_mode_mostly_changes": ["Si2–Si5", "Si5–H10"], "free_energy_at_25_C_kJ_per_mol": {"ωB97M-V": 50.4, "PBE0-D3(BJ)": 54.3, "r²SCAN-D4": 48.8, "LC-ωPBE-D3(BJ)": 76.6, "CCSD(T)": 57.5, "ωB97M-V in C-PCM": 39.2}, "energy_without_thermal_terms_by_ωB97M-V_kJ_per_mol": -16.6, "centre": "Si2", "centre's_charge": 1.96, "centre's_neighbours": [{"atoms": "Si2–Si5", "group": "SiH₃, which leaves", "length_ang": 3.151, "bond_order": 0.24, "charge": -0.24}, {"atoms": "Si2–O1", "group": "OH", "length_ang": 1.646, "bond_order": 0.73, "charge": -0.89, "hydrogen_bonds_accepted": 1, "angle_from_the_leaving_atom": 81}, {"atoms": "Si2–O3", "group": "OH", "length_ang": 1.612, "bond_order": 0.81, "charge": -0.93, "hydrogen_bonds_accepted": 0, "angle_from_the_leaving_atom": 85}, {"atoms": "Si2–F4", "group": "F", "length_ang": 1.614, "bond_order": 0.61, "charge": -0.58, "hydrogen_bonds_accepted": 0, "angle_from_the_leaving_atom": 78}, {"atoms": "Si2–F6", "group": "F", "length_ang": 1.632, "bond_order": 0.58, "charge": -0.61, "hydrogen_bonds_accepted": 0, "angle_from_the_leaving_atom": 174}], "other_changing_bonds": [{"atoms": "Si5–H10", "length_ang": 2.609, "bond_order": 0.06}], "other_imaginary_modes_counted_as_real_per_cm": ["22i"]}, "the products' complex"], "barrier_at_25_C_kJ_per_mol": {"ωB97M-V": 51.9, "PBE0-D3(BJ)": 54.3, "r²SCAN-D4": 52.2, "LC-ωPBE-D3(BJ)": 76.6, "CCSD(T)": 57.5, "ωB97M-V in C-PCM": 46.6}}, "net_reaction": {"about": "That bond's reaction with the neutral reagent, between separate molecules in the continuum with no explicit water, each at 1 mol/L but for water, which is pure. Against eight measured equilibria, ωB97M-V's net reactions are 28 kJ/mol (109%) too favourable for the four in which HF replaces a borate's OH, and 6 (47%) off on average for the rest. Against the NBS tables (Wagman et al., J. Phys. Chem. Ref. Data 11, Suppl. 2, 1982), ωB97M-V in SMD hydrates a lone HF 14 kJ/mol (43%) too weakly, and a water 4 kJ/mol (16%) too strongly, which by itself makes the side with HF too high.", "smiles": "F + O[Si](O)(F)[SiH3] >> O[Si](O)(F)F + [SiH4]", "free_energy_at_25_C_kJ_per_mol": {"ωB97M-V": -156.8, "PBE0-D3(BJ)": -136.9, "r²SCAN-D4": -155.6, "LC-ωPBE-D3(BJ)": -141.6, "CCSD(T)": -155.2, "ωB97M-V in C-PCM": -158.4}, "energy_without_thermal_terms_by_ωB97M-V_kJ_per_mol": -149.8}, "starts_in_the_search": 8468, "series": ["Si–SiH₃, with OH or F on the centre, in which what changes is the number of F groups on the centre", "Si(OH)₂F–SiH₃ with each etchant"], "structures_ang": {"the separate cluster": ["O 0.331 1.494 -1.264", "Si 0.464 0.542 0.054", "O 1.952 -0.144 0.024", "F 0.404 1.480 1.383", "Si -1.332 -0.949 0.129", "H 1.057 2.082 -1.532", "H 2.245 -0.704 0.761", "H -2.608 -0.197 0.234", "H -1.338 -1.775 -1.104", "H -1.175 -1.828 1.315"], "the reactants' complex": ["O -1.002 1.325 0.808", "Si -0.113 1.444 -0.545", "O 1.447 1.012 -0.351", "F -0.757 0.405 -1.639", "Si -0.260 3.590 -1.454", "F -0.607 -0.686 2.244", "O 1.788 -1.093 1.223", "O 0.887 -3.077 -0.523", "O -1.548 -2.425 0.546", "H -0.867 0.525 1.429", "H -0.034 -2.913 -0.193", "H 0.453 3.647 -2.757", "H -1.683 3.956 -1.672", "H 0.353 4.579 -0.530", "H 1.608 -1.850 0.619", "H 1.653 0.216 0.231", "H 0.932 -0.982 1.716", "H 1.079 -3.997 -0.286", "H -2.091 -1.924 -0.081", "H -1.238 -1.753 1.215"], "saddle 1": ["O 0.388 -1.740 -1.118", "Si 1.500 -0.646 -0.612", "O 1.846 0.584 -1.653", "F 2.852 -1.555 -0.921", "Si 1.656 -0.215 1.672", "F -0.360 0.685 -0.014", "O -2.446 -0.054 1.279", "O 0.053 2.738 -1.471", "O -2.337 -1.836 -0.803", "H -0.581 -1.611 -0.980", "H 1.270 1.380 -1.652", "H 1.767 1.242 1.943", "H 2.860 -0.854 2.284", "H 0.477 -0.748 2.403", "H -2.165 -0.467 2.109", "H -1.603 0.278 0.854", "H 0.417 3.459 -0.936", "H -0.245 2.048 -0.814", "H -2.828 -1.442 -1.540", "H -2.518 -1.244 -0.032"], "intermediate 1": ["O 1.066 1.400 0.129", "Si -0.580 1.035 0.045", "O -1.159 -0.190 1.056", "F -0.939 2.240 1.257", "Si -1.981 2.058 -1.541", "F -0.214 -0.176 -1.156", "O 3.104 -0.518 0.064", "O 1.252 -2.486 -0.843", "O -0.069 -2.654 1.604", "H 1.266 2.100 0.768", "H -1.505 0.151 1.895", "H -2.685 3.283 -1.066", "H -3.035 1.111 -2.009", "H -1.208 2.451 -2.756", "H 2.596 -1.298 -0.247", "H 2.421 0.188 0.097", "H 0.727 -1.704 -1.110", "H 0.861 -2.706 0.033", "H -0.455 -1.760 1.434", "H 0.540 -2.523 2.347"], "saddle 2": ["O 0.350 -1.008 -0.445", "Si 1.568 -0.443 -1.346", "O 2.457 0.859 -0.922", "F 1.358 -0.654 -2.930", "Si -0.468 1.948 -2.051", "F 2.669 -1.611 -1.080", "O 0.709 -2.159 2.071", "O -1.208 -0.420 3.013", "O -1.868 0.115 0.413", "H -0.485 -0.496 -0.219", "H 1.907 1.656 -1.077", "H -1.511 1.187 -2.859", "H -1.427 2.578 -1.040", "H -0.327 3.151 -2.974", "H 1.605 -1.960 2.380", "H 0.677 -1.818 1.148", "H -0.510 -1.082 2.782", "H -1.882 -0.920 3.497", "H -1.712 0.005 1.386", "H -1.902 1.073 0.254"], "intermediate 2": ["O 1.332 0.560 -1.619", "Si -0.043 1.321 -1.949", "O -1.401 0.474 -1.902", "F 0.077 1.931 -3.427", "Si 1.214 -2.240 0.039", "F -0.166 2.629 -1.019", "O 1.390 0.770 1.737", "O -2.116 -0.713 0.298", "O -1.299 1.216 2.037", "H 1.331 -0.268 -1.016", "H -1.515 2.078 1.651", "H 1.429 -3.248 -1.077", "H 2.018 -2.934 1.126", "H -0.170 -2.716 0.477", "H 1.424 0.001 1.118", "H 1.837 1.484 1.255", "H -1.470 -1.434 0.414", "H -1.693 -0.004 -1.057", "H -0.317 1.129 1.937", "H -1.861 -0.035 0.978"], "saddle 3": ["O -0.327 -1.252 -1.483", "Si 0.866 -2.169 -0.888", "O 1.958 -1.453 0.016", "F 0.101 -3.355 -0.111", "Si 0.900 0.401 2.245", "F 1.603 -2.942 -2.095", "O -2.238 -0.189 0.332", "O 0.131 1.173 -2.349", "O -1.237 2.326 -0.292", "H -0.108 -0.336 -1.851", "H 1.599 -0.755 0.857", "H 1.577 0.550 3.593", "H 0.683 1.867 1.907", "H -0.506 0.053 2.711", "H -1.851 -0.327 1.213", "H -1.636 -0.668 -0.276", "H -0.307 1.691 -1.623", "H 1.070 1.411 -2.304", "H -0.606 2.499 0.428", "H -1.670 1.477 -0.030"], "the products' complex": ["O -1.685 -2.679 -1.192", "Si -1.024 -1.249 -0.625", "O -0.428 -0.104 -1.709", "F 0.554 -1.983 -0.518", "Si 2.831 0.329 0.357", "F -2.545 -0.509 -0.709", "O -0.990 -0.928 1.032", "O -1.447 1.656 1.824", "O -0.660 2.533 -0.744", "H -1.035 -3.392 -1.275", "H 0.509 -0.231 -1.921", "H 3.373 -1.007 0.704", "H 3.845 1.363 0.691", "H 2.542 0.392 -1.096", "H -2.396 1.764 1.985", "H -0.952 2.332 0.172", "H -1.337 0.704 1.580", "H -0.176 -1.226 1.462", "H 1.598 0.592 1.133", "H -0.576 1.643 -1.152"], "saddle 4": ["O 1.455 1.254 0.420", "Si 1.735 0.346 -0.923", "O 0.951 -1.035 -1.205", "F 2.182 1.154 -2.246", "Si -0.966 1.714 -1.796", "F 3.211 -0.221 -0.516", "O -1.583 -1.463 -0.586", "O -1.354 -1.553 2.125", "O 0.961 -0.220 2.768", "H 0.617 1.743 0.278", "H -0.028 -1.143 -1.016", "H -1.376 3.171 -1.965", "H -0.997 1.313 -3.263", "H -2.340 1.162 -1.413", "H -2.072 -0.644 -0.779", "H -1.537 -1.505 0.405", "H -1.281 -2.461 2.454", "H -0.499 -1.119 2.372", "H 1.719 -0.809 2.907", "H 1.201 0.316 1.981"]}, "run_times": ["search by a learned potential (OrbMol-v2) plus a model of solvation, 2 runs (10 to 20 atoms): 170 to 999 s each on 16 vCPUs (AMD EPYC, Intel Xeon).", "convergence of saddles, with the descents to their ends, by B3LYP-D4 in C-PCM water, in PySCF, 4 runs (20 atoms): 329 to 892 s each on 8 vCPUs (AMD EPYC, Intel Xeon).", "relaxation of the lowest candidates by B3LYP-D4 in C-PCM water, in PySCF, 5 runs (20 atoms): 32 to 364 s each on 8 vCPUs (AMD EPYC, Intel Xeon).", "vibrations by B3LYP-D4 in C-PCM water, in PySCF, 8 runs (20 atoms): 243 to 418 s each on 16 vCPUs (AMD EPYC, Intel Xeon).", "search by a learned potential (OrbMol-v2) plus a model of solvation, 4 runs (2 to 10 atoms): 11 to 263 s each on 4 vCPUs (AMD EPYC).", "relaxation of the lowest candidates by B3LYP-D4 in C-PCM water, in PySCF, 5 runs (2 to 10 atoms): 12 to 149 s each on 4 vCPUs (AMD EPYC, Intel Xeon).", "vibrations by B3LYP-D4 in C-PCM water, in PySCF, 5 runs (2 to 10 atoms): 7 to 159 s each on 4 vCPUs (AMD EPYC, Intel Xeon).", "def2-TZVPD single points in PySCF, in four functionals in SMD water, and in ωB97M-V also in C-PCM and a vacuum, 13 runs (2 to 20 atoms): 11 to 473 s each on 4 vCPUs (AMD EPYC, Intel Xeon)."]}